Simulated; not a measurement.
{"property": "core-level binding energies and their shifts (XPS)", "molecule": "GeF4", "molecule_name": "germanium tetrafluoride", "structure_from": "One conformer of a single free molecule, which r²SCAN+rVV10 in our DFT code relaxed from the learned potential OrbMol's. Some such vapours are largely dimers, and some of these compounds may never have been made.", "series": ["Core levels of compounds of Ge, as free molecules, changing the ligands", "Core levels of the compounds MF4, as free molecules, changing the central atom M"], "definition": "A binding energy is the energy that takes one electron out of that atom's core shell, with the other electrons relaxed and the nuclei held, as in the main line of an X-ray photoelectron spectrum (XPS). It counts from the vacuum level. A shift is this line less the other, so that a positive one is a higher binding energy. Its initial-state part is the change in the depth of the shell's Kohn–Sham level without a hole, and its final-state part is the rest, which is negative where the hole is better screened. Satellites, multiplets and vibrations are left out.", "method": "Plane-wave PAW DFT in VASP 6.6.1, in r²SCAN, HSE06, RPBE and PBEsol, all on that one structure, with a cutoff of 450 eV, real-space projectors, Gaussian smearing of 0.05 eV and a cube 13 Å wide, with the Coulomb kernel cut off. The PAW files are Ge_d and F. Each energy is the difference of two self-consistent total energies, with and without the hole (ΔSCF). The hole is spherical and has no spin, and the rest of the core is frozen. The runs have no spin. The electron leaves the molecule. With a hole the bands' fillings are held, with few or no empty bands, so VASP's warnings of too few bands and of their order are expected. The energy is minimised until a step gains under 3 meV, or for at most 40 steps (twice, if those still gain over 30), in PBEsol from the ground state's orbitals, and then in each other functional from the last one's. That aims at the state which grows out of the ground state, though where the hole pulls an empty level down, electrons can drift into it. Ge's 3d shell is in the valence, so a hole in its 3p shell stands in for one in 3d. Charges are Bader's, from critic2, and count the hole's own. They're only a rough guide to a shift, since a hole makes its atom's basin swell, and the border between two atoms of one element moves easily.", "scale": "The calculation gives only differences, so each functional is made to match one measured line of each element, which no shift depends on: Ge 3d5/2 at 36.85 eV in GeH4 gas (our estimate from the unresolved doublet's 36.9 eV in Perry and Jolly, 1973, on a later calibration); F 1s at 694.31 eV in HF gas (as given by Beach, 1985).", "known_errors": "Our lab check was on free molecules. r²SCAN missed 90 measured shifts between two gases or two atoms of one by 0.14 eV on average, or 7% of their mean size (HSE06 by 0.16 eV, RPBE by 0.21 eV and PBEsol by 0.17 eV), and by 0.8 at most, and had the right sign in 86 of the 86 of 0.2 eV or more. That met our own marks. On the molecules by which we chose the PAW files, r²SCAN's shifts differed on average from those of all-electron PySCF, whose whole core relaxes, by 0.04 eV for Ge (1%; 5 molecules; 0.10 eV in the final-state part alone) and 0.03 eV for F (3%; 8 molecules; 0.01 eV in the final-state part alone). A line also depends on its structure: bonds 0.02 Å shorter moved one molecule's Hf 4f by 0.22 eV.", "second_code": "PySCF repeated the shifts on the same structures, also with a spherical hole that has no spin, but always in the line's own shell, and with the whole core relaxed. Its r²SCAN has all electrons, scalar relativity (X2C), and Dyall's triple-zeta basis, with its core functions on the hole's atom. That missed 84 of our check's measured shifts by 0.14 eV on average, or 7%, where VASP's r²SCAN missed them by 0.13.", "lines": [{"line": "Ge 3d5/2", "atom": "Ge1", "which_is": "Ge bonded to 4 F", "atoms_like_it_with_itself": 1, "bond_lengths_ang": {"F": [1.69, 1.69, 1.69, 1.69]}, "binding_energy_eV": {"r²SCAN": 41.07, "HSE06": 41.25, "RPBE": 40.81, "PBEsol": 40.9}, "shifts": [{"from": "free GeH4's Ge bonded to 4 H", "eV": {"r²SCAN": 4.22, "HSE06": 4.4, "RPBE": 3.96, "PBEsol": 4.05}, "initial-state_part_in_r²SCAN_eV": 3.48, "final-state_part_in_r²SCAN_eV": 0.74}], "that_shift_in_PySCF": {"eV": {"r²SCAN": 4.27}}, "in_r²SCAN": {"bader_charge_without_and_with_the_hole_e": [2.69, 3.09]}}, {"line": "F 1s", "atom": "F2", "which_is": "F bonded to Ge", "atoms_like_it_with_itself": 4, "bond_lengths_ang": {"Ge": [1.69]}, "binding_energy_eV": {"r²SCAN": 693.85, "HSE06": 693.86, "RPBE": 693.65, "PBEsol": 693.83}, "shifts": [{"from": "free HF's F bonded to H", "eV": {"r²SCAN": -0.46, "HSE06": -0.45, "RPBE": -0.66, "PBEsol": -0.48}, "initial-state_part_in_r²SCAN_eV": 1.16, "final-state_part_in_r²SCAN_eV": -1.62}], "that_shift_in_PySCF": {"eV": {"r²SCAN": -0.45}}, "in_r²SCAN": {"bader_charge_without_and_with_the_hole_e": [-0.67, 0.07]}}], "agreement_of_the_functionals": {"shifts_whose_sign_they_agree_on": 2, "shifts_whose_sign_they_disagree_on": 0, "their_mean_span": "0.32 eV, or 14% of the shifts' mean size"}, "structure": {"about": "In Å. The atoms with lines are numbered.", "atoms": ["Ge1 0.00 0.00 0.00", "F2 -0.32 -0.63 1.53", "F 1.21 -0.91 -0.74", "F 0.50 1.60 0.15", "F -1.40 -0.07 -0.94"]}, "run_times": ["a molecule's ground state and core hole in PySCF, in r²SCAN, 2 runs (5 atoms): 38 to 49 s each on 16 vCPUs (AMD EPYC, Intel Xeon)."]}